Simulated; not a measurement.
{"formula": "La2Pd3PtSn4", "space_group": "P-4m2", "property": "electric field gradients and quadrupole couplings", "method": {"name": "r²SCAN", "program": "our DFT code", "known_error": "These runs use's own PAW data, which differ from the ground state's."}, "notes": ["The gradients are for atoms at rest. Vzz is the tensor's principal value of largest size. A coupling is the size of eQVzz/h, for the isotope's tabulated quadrupole moment Q (Stone, IAEA, INDC(NDS)-0833, 2021). A site's number counts its element's sites in the structure's order.", "Spin–orbit coupling is left out, which can move the gradients at and beside Pt and Sn. In our tests it moved some heavy elements' by next to nothing, and Bi's in Bi₂Se₃ by over half.", "We haven't compared a gradient at Pt with measurement, so the known error doesn't cover it."], "caution": "Some of these results are doubtful; see the notes after them.", "values": {"sites": {"La": {"Vzz_1e21_V_per_m2": 2.3, "asymmetry": 0.45, "isotope": "139La", "quadrupole_coupling_size_MHz": 11.4, "highest_NQR_line_MHz": 2.4}, "Pd1": {"Vzz_1e21_V_per_m2": 1.42, "asymmetry": 0.0, "isotope": "105Pd", "quadrupole_coupling_size_MHz": 22.7, "highest_NQR_line_MHz": 6.8}, "Pd2": {"Vzz_1e21_V_per_m2": -0.26, "asymmetry": 0.95, "isotope": "105Pd", "quadrupole_coupling_size_MHz": 4.09, "highest_NQR_line_MHz": 1.09}, "Pt": {"Vzz_1e21_V_per_m2": -1.9, "asymmetry": 0.0, "Vzz_axis": "along c"}, "Sn1": {"Vzz_1e21_V_per_m2": -14.0, "asymmetry": 0.0}, "Sn2": {"Vzz_1e21_V_per_m2": -13.6, "asymmetry": 0.0}, "Sn3": {"Vzz_1e21_V_per_m2": -1.4, "asymmetry": 0.38}}}, "structure": {"cell": {"a": 4.625, "c": 10.638}, "sites": [["La", "2g", 0, 0.5, 0.2419], ["Pd", "1a", 0, 0, 0], ["Pd", "2g", 0, 0.5, 0.6283], ["Pt", "1b", 0.5, 0.5, 0], ["Sn", "1c", 0.5, 0.5, 0.5], ["Sn", "1d", 0, 0, 0.5], ["Sn", "2g", 0, 0.5, 0.8737]], "relaxed_in": "r²SCAN", "starting_structure": "a calculated one from the Alexandria database"}, "ground_state": {"method": "r²SCAN", "program": "our DFT code", "energy_above_hull_meV_per_atom": 20, "magnetic_order": "none"}, "notes_on_the_results": {"notes": ["At Pt, a coarser mesh of k-points changes the gradient by 12%.", "By Löwdin's projections in our DFT code, Pt's d orbitals hold 9.09 electrons, and dxy + dx²−y² − (dxz + dyz)/2 − dz² is 0.00, with z along the axis of Vzz. These counts move charge from anions to cations, so they compare only between sites with like neighbours, and to about 0.03 electron. A positive imbalance makes Vzz more positive, but uneven p orbitals, which aren't counted, often outweigh it.", "The gradient at Pd1, Pd2 and Pt is what is left of large parts that cancel. In our repeats of gradients over 0.3 × 10²¹ V/m² that passed our other checks, our DFT code's and VASP's sizes differed by over a quarter at 3 of 36 sites of Pd.", "At La, Pd1, Pd2, Sn1, Sn2 and Sn3, a coarser mesh of k-points may change the gradient by up to a quarter, or by 0.04 × 10²¹ V/m² where it is small.", "Where the asymmetry is near 1, Vzz's sign and axis say little."]}, "run_times": {"this_property": ["Our DFT code, r²SCAN single point with electric field gradients (10 atoms, 1,690 k-points): 3.0 min on 4 vCPUs (Intel Xeon).", "Our DFT code, r²SCAN single point with electric field gradients on a coarser k-mesh as a check (10 atoms, 784 k-points): 1.9 min on 4 vCPUs (Intel Xeon).", "Our DFT code, r²SCAN single point (10 atoms, 384 k-points): 76 s on 4 vCPUs (Intel Xeon).", "Together these used 25 vCPU-minutes."]}}